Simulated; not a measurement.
{"property": "binding of a point defect to a dislocation", "host": "InP", "host_structure": "zinc-blende", "dislocation": "90° Shockley partial", "burgers_vector": "1/6⟨112⟩, 2.41 Å long", "line": "⟨110⟩", "glide_plane": "{111}", "core": "P core", "form": "glide set, with the double-period reconstruction", "defect": "Ge in place of In", "series": ["Substitutes for In, and its vacancy, at the 90° Shockley partial (P core; double period) in InP, by defect", "Ge in place of In at the dislocations of InP, by dislocation"], "definition": "The defect's energy in the perfect crystal less that at its best place found at the core, each over the same cell without it, so that a positive value means attraction. The defect is defined by the atoms added and removed, and may take any shape. The main value has the Fermi level at the middle of each method's own gap, and on each side the charge that HSE06 makes stable there, among those found. The cores' own bands keep their filling.", "cell": "A periodic cell of 576 atoms, 16.7 Å long along the line, has two straight dislocations of opposite sign, joined by a ribbon of intrinsic stacking fault. Each lies 20 Å from the nearest other, and the cell was strained to cancel its mean stress, except along the line. The two cores are chemically unlike, and can carry opposite charges, which shifts each one's electrostatic potential. One dislocation takes the defect.", "method": "Plane-wave PAW DFT in our DFT code, at 0 K, with no vibrations or spin–orbit coupling. Every run has a cutoff of 330 eV (the middle of its fade, and below the program's default for many elements) and Gaussian smearing of 0.01 eV. r²SCAN relaxed the structures, at its own lattice. The values in HSE06 and a dielectric-dependent r²SCAN hybrid (10.3% exact exchange, which is 1/ε∞ in r²SCAN) are single points on those. Each supercell's energy follows our DFT code's search for lower electronic states, magnetic ones included. The reference is a perfect supercell of 576 atoms with the same length along the line. Forces are under 0.02 eV/Å, at the k-point (¼, ¼, ¼). Charged cells have Kumagai and Oba's correction, with r²SCAN's static permittivity (a mean of 12.7), and the two cells are aligned by the potential at the atoms farthest from the cores. A charge counts only where our own test finds its carriers bound to the defect, and not spread through the cell or along a core. A carrier that only a hybrid's own relaxation would trap is missed.", "search": "At the core the learned potential PET-MAD made 65 relaxations, from unlike sites and from random leaps. At each charge of the main search another learned potential relaxed 45 starts. DFT relaxed 39 structures: the lowest of those and some sites picked for their strain or bonding, and at other charges its own lowest and some with a bond opened, and some from forms that were found for like defects or in other cells. The perfect crystal was searched likewise, with 5 in DFT.", "known_errors": "This kind of calculation missed its small check against measurements. In Si, r²SCAN binds neutral O 44% and neutral B 90% more strongly than measured, and neutral Au 53% more weakly, though measurements average over sites. A weaker check of sites, mostly against images of nitride alloys, passed with 9 of 10: in eight cases in GaN, AlN and diamond (four from one experiment) r²SCAN puts the solute on the observed side of the core, as its size alone would, and in GaN it picks the dislocation that gathers more Al, but not the one that gathers more Mg. Binding energies in other hosts, and the charge levels, are unchecked. In 15 repeats, a cell with 1.8 times the atoms changed r²SCAN's binding by 0.025 eV (3%) on average, and by up to 0.08 eV (20%) for a charged dopant in GaAs. In 5, a longer line changed it by 0.016 eV (1%) on average. In 29 random cases, two searches from different seeds, one twice as wide and neither with exchanges of atoms, gave main values within 0.05 eV in 25. For a vacancy and an interstitial in SiC they differed by 0.6 and 0.7 eV (19 and 66%). In 6 cases the energy at some charge differed by over 0.1 eV, so the other charges and the levels are less sure. On 67 bindings in 14 semiconductors, r²SCAN in VASP differed by 0.024 eV (2%) on average, and at most by 0.18 eV (43%), for Cu in InP. That leaves out five in which VASP ended in another spin state, and those in which it gave no value. In 58 tests of r²SCAN, PBEsol and RPBE on small cells, these settings gave forces within 0.5% of those at 600 eV with the default cores.", "doubts": ["A charged defect's binding here includes the electrostatic potential of a charged line, which depends on the distance to the other core, and in a real crystal on its screening."], "charge": {"at_the_core": 1, "in_the_perfect_crystal": 1}, "binding_energy_eV": {"r²SCAN": 0.18, "HSE06": 0.18, "dielectric-dependent r²SCAN hybrid": 0.18}, "agreement": "All find attraction. They span 0.00 eV, or 0% of their mean size.", "by_charge": {"+1": {"r²SCAN at the core": "4 P at 2.34–2.37 Å, 0.0 μB", "r²SCAN in the perfect crystal": "4 P at 2.38–2.39 Å, 0.0 μB", "binding_eV": {"r²SCAN": 0.18, "HSE06": 0.18}}, "0": {"r²SCAN at the core": "4 P at 2.35–2.38 Å, 1.0 μB", "r²SCAN in the perfect crystal": "4 P at 2.43 Å, 1.0 μB, and metastable, as freeing carriers to a band gains 0.32 eV"}, "−1": {"r²SCAN at the core": "4 P at 2.30–2.40 Å, 0.0 μB", "r²SCAN in the perfect crystal": "3 P at 2.43 Å, 0.0 μB, and metastable, as freeing carriers to a band gains 1.12 eV"}, "−2": {"r²SCAN at the core": "4 P at 2.30–2.39 Å, 1.0 μB, and metastable, as freeing carriers to a band gains 0.11 eV", "r²SCAN in the perfect crystal": "not calculated"}, "−3": {"r²SCAN at the core": "4 P at 2.30–2.38 Å, 0.0 μB", "r²SCAN in the perfect crystal": "not calculated"}}, "charge_levels": {"about": "Transitions between the charges that count, in eV above the perfect crystal's valence edge, so with no shallow, hydrogen-like ones. HSE06 has only the charges that r²SCAN makes stable, or nearly so, in or near its gap, at the core or in the crystal. The core's are given only within the window in which the clean core stays neutral, as judged by the clean array's bands and by opening a bond to trap two carriers. Here it's narrowed by a deeper trap, which separate runs found by relaxing a guest's charged form without the guest.", "r²SCAN": {"crystal's_gap": 1.03, "in_the_perfect_crystal": "none found", "window": [0.49, 0.97], "at_the_core": {"+1/−1": 0.7, "−1/−3": 0.84}, "binding_eV_with_the_Fermi_level_at_the_window's_ends": [0.18, 0.97]}, "HSE06": {"crystal's_gap": 1.36, "in_the_perfect_crystal": "none found", "window": [0.55, 1.23], "at_the_core": {"+1/−1": 0.95, "−1/−3": 1.13}, "binding_eV_with_the_Fermi_level_at_the_window's_ends": [0.18, 0.94]}}, "by_place": {"about": "r²SCAN's binding at each unlike place that it relaxed, with the charge +1 there and in the perfect crystal. It leaves out 3 where the defect didn't hold that charge or the other dislocation changed, which may be lower.", "columns": ["x from the core's middle (Å)", "y", "the clean site's volume (% over the crystal's)", "nearest atoms", "binding (eV)"], "rows": [[-2.3, -6.0, -3.4, "4 P at 2.34–2.37 Å", 0.18], [-3.4, -2.6, -3.3, "4 P at 2.33–2.42 Å", 0.06], [3.5, -2.6, -1.7, "4 P at 2.33–2.43 Å", 0.02], [-11.9, -9.3, 0.0, "4 P at 2.38–2.39 Å", 0.01, "between the dislocations"], [3.5, -2.6, -1.4, "4 P at 2.32–2.41 Å", -0.08], [-0.6, 0.9, 4.4, "4 P at 2.37–2.56 Å", -0.56]]}, "structures_in_r²SCAN": {"about": "Of the main states. Atoms are given in Å from the guest, with z along the line, and at the core y normal to {111}. The crystal's nearest neighbours are 2.56 Å apart. A Löwdin charge depends on its basis, and suits only a comparison of the two places.", "clean_core": {"period_ang": 8.35, "in_8.35_ang_of_line": {"rings_of_3_4_5_or_7_atoms": {"5": 4, "7": 8}, "atoms_without_their_four_usual_neighbours": {"P bonded to 3 In and 1 P": 4}}, "shortest_and_longest_bonds_ang": {"In–P": [2.49, 2.71], "P–P": [2.24, 2.24]}, "least_and_greatest_bond_angle_deg": [92, 133]}, "at_the_core": {"ang_from_the_core's_middle": 6.5, "side": "the extra half-plane's (compressed)", "clean_site's_Voronoi_volume_percent_over_the_crystal's": -3.4, "clean_site's_neighbours": {"P": 4}, "electron's_potential_energy_at_the_clean_site_over_the_far_atoms'_eV": -0.03, "nearest_atoms": "4 P at 2.34–2.37 Å", "ang_off_its_site": 0.05, "host_atoms_that_moved_over_0.3_bonds": 0, "Lowdin_charge_e": 0.36, "moment_added_to_the_cell_muB": 0.0, "charge_correction_eV": 0.06, "atoms": ["Ge 0.00 0.00 0.00", "P -0.01 2.34 -0.01", "P -2.24 -0.73 -0.01", "P 1.10 -0.76 -1.95", "P 1.10 -0.74 1.96", "In 3.54 0.02 -1.93", "In -2.36 -3.32 -0.02", "In -3.51 0.11 2.08", "In 1.17 -3.32 2.06", "In -3.49 0.14 -2.11", "In 2.28 3.38 0.30", "In 1.17 -3.34 -2.06", "In -1.08 3.38 2.07", "In 0.02 0.13 -4.14", "In 3.55 0.03 2.14", "In 0.02 0.13 4.16", "In -1.03 3.46 -2.10"]}, "in_the_perfect_crystal": {"nearest_atoms": "4 P at 2.38–2.39 Å", "ang_off_its_site": 0.0, "host_atoms_that_moved_over_0.3_bonds": 0, "Lowdin_charge_e": 0.35, "moment_added_to_the_cell_muB": 0.0, "charge_correction_eV": 0.06, "atoms": ["Ge 0.00 0.00 0.00", "P 0.00 2.38 0.00", "P -2.25 -0.80 0.00", "P 1.12 -0.79 1.95", "P 1.12 -0.79 -1.95", "In -1.21 3.36 2.10", "In -1.21 3.36 -2.10", "In -3.58 0.02 -2.10", "In -3.58 0.02 2.10", "In 3.60 0.02 2.05", "In 1.18 -3.40 2.05", "In 1.18 -3.40 -2.05", "In 3.60 0.02 -2.05", "In -2.37 -3.41 0.00", "In 2.42 3.37 0.00", "In -0.03 0.02 4.15", "In -0.03 0.02 -4.16"]}}, "run_times": ["r²SCAN relaxation of the host alone in the dipole's cell, with a search for lower electronic states, in our DFT code (576 atoms): 53 s on one H100.", "a search of a defect's sites and shapes, with the learned potential PET-MAD, 2 runs (576 atoms): 212 to 271 s each on 16 vCPUs (AMD EPYC, Intel Xeon).", "r²SCAN relaxation of the defect in the dipole's cell, with a search for lower electronic states, in our DFT code, 39 runs (576 atoms): 49 to 453 s each on one H100.", "relaxations with a learned potential, and not DFT, 8 runs (576 atoms): 4 to 11 s each on one shared H100.", "r²SCAN relaxation of the host after the guest has left, in the dipole's cell, with a search for lower electronic states, in our DFT code, 6 runs (576 atoms): 70 to 80 s each on one H100.", "HSE06 single point of the defect in the dipole's cell, with a search for lower electronic states, in our DFT code, 3 runs (576 atoms): 126 to 130 s each on one H100.", "HSE06 single point of the host alone in the dipole's cell, with a search for lower electronic states, in our DFT code (576 atoms): 114 s on one H100.", "r²SCAN relaxation of carriers that the clean core traps, in the dipole's cell, with a search for lower electronic states, in our DFT code (576 atoms): 789 s on one H100.", "r²SCAN relaxation of carriers that the clean core traps, in the dipole's cell, with a search for lower electronic states, in our DFT code (576 atoms): 63 s on one H200.", "HSE06 single point of carriers that the clean core traps, in the dipole's cell, with a search for lower electronic states, in our DFT code (576 atoms): 121 s on one H100.", "dielectric-dependent r²SCAN hybrid single point of the defect in the dipole's cell, with a search for lower electronic states, in our DFT code (576 atoms): 157 s on one H100.", "dielectric-dependent r²SCAN hybrid single point of the host alone in the dipole's cell, with a search for lower electronic states, in our DFT code (576 atoms): 139 s on one H200.", "r²SCAN relaxation of the host alone in the perfect supercell, with a search for lower electronic states, in our DFT code (576 atoms): 46 s on one H100.", "r²SCAN relaxation of the defect in the perfect supercell, with a search for lower electronic states, in our DFT code, 5 runs (576 atoms): 50 to 162 s each on one H100.", "HSE06 single point of the defect in the perfect supercell, with a search for lower electronic states, in our DFT code, 2 runs (576 atoms): 120 to 152 s each on one H100.", "HSE06 single point of the host alone in the perfect supercell, with a search for lower electronic states, in our DFT code (576 atoms): 111 s on one H200.", "dielectric-dependent r²SCAN hybrid single point of the defect in the perfect supercell, with a search for lower electronic states, in our DFT code (576 atoms): 166 s on one H100.", "dielectric-dependent r²SCAN hybrid single point of the host alone in the perfect supercell, with a search for lower electronic states, in our DFT code (576 atoms): 148 s on one H200."]}